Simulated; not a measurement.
{"formula": "Y2MgSe4", "space_group": "Pnma", "property": "spin–orbit splittings at the band edges", "method": {"name": "r²SCAN with spin–orbit coupling", "program": "dft", "known_error": "In our tests on 11 semiconductors with no atom heavier than tellurium, r²SCAN's split-off energies were typically 5% under the measured ones (in Carrier and Wei, arXiv:cond-mat/0403409), while its gaps are usually too narrow, and its spin splittings have had only one test against measurement (Sakano et al., arXiv:1205.3005)."}, "notes": ["The bands, and so the gap, were made self-consistent with spin–orbit coupling, with no atom moved.", "The crystal has an inversion, which with time reversal keeps every level twofold, so no band's spins are split.", "The remaining notes are on the crystal's structure and ground state.", "The gap in r²SCAN+rVV10 is typically 20 to 30% too narrow, by our tests."], "caution": "Some of these results are doubtful; see the notes after them.", "structure": {"cell": {"a": 14.013, "b": 8.168, "c": 6.794}, "sites": [["Y", "4a", 0, 0, 0], ["Y", "4c", 0.2339, 0.25, 0.4944], ["Mg", "4c", 0.4054, 0.25, 0.9145], ["Se", "4c", 0.0726, 0.25, 0.7466], ["Se", "4c", 0.4103, 0.25, 0.2828], ["Se", "8d", 0.1708, 0.5056, 0.2345]], "relaxed_in": "r²SCAN+rVV10", "starting_structure": "a calculated one from the Alexandria database"}, "values": {"r²SCAN_gap_without_the_coupling_eV": 2.46, "r²SCAN_gap_with_the_coupling_eV": 2.36, "valence_top_at": "Γ", "conduction_bottom_at": "Γ", "valence_spin_splitting_meV": 0, "valence_spin_splitting_coefficient_α_eV_Å": 0, "conduction_spin_splitting_meV": 0, "conduction_spin_splitting_coefficient_α_eV_Å": 0}, "ground_state": {"method": "r²SCAN+rVV10", "program": "dft", "energy_above_hull_meV_per_atom": 26, "magnetic_order": "none"}, "notes_on_the_results": {"notes": ["Without the coupling, the valence edge at Γ has three levels within 262 meV. With it, the second pair of levels there lies 140 meV lower than the first, and the third 513 meV lower. The closest fit to one threefold level has a split-off energy of 395 meV. That doesn't count as a value, since without the coupling another level lies only 178 meV beyond them, and may be among those pairs.", "Without the coupling, the conduction edge isn't a threefold level that lies clear of the other bands, so it gets no split-off energy.", "The remaining notes are on the crystal's structure and ground state.", "Another structure of this formula, one from the Materials Project in space group Fd-3m, lies 19 meV per atom below the crystal."]}, "run_times": {"this_property": ["r²SCAN single point (28 atoms, 18 k-points): 37 s on 4 vCPUs (Intel Xeon).", "r²SCAN single point (28 atoms, 48 k-points): 23 s on 16 vCPUs (Intel Xeon).", "r²SCAN single point with band energies, 2 runs (28 atoms, 18 k-points): 12 s (bands at 7 k-points) and 69 s (bands at 72 k-points) on 16 vCPUs (Intel Xeon).", "r²SCAN+SOC single point with band energies (28 atoms, 18 k-points, with a search for the band edges over many further k-points): 93 s on 16 vCPUs (Intel Xeon).", "Together these used 55 vCPU-minutes."]}}